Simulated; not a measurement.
{"material": "amorphous SiO₂/largely crystalline HfO₂ with an oxide layer of 75% Sr and 25% Te", "family": "dipole layers between amorphous silica and largely crystalline hafnia", "design": {"dopant": "Te", "codopant": "Sr", "share": 75}, "added_cations_1e14_per_cm2": {"Sr": 5.44, "Te": 1.81}, "method": "Learned potentials made this structure. NEP89 quenched the two films, and PET-MAD relaxed them, and then, with every mass set to 25 u, melted the middle of the stack at 5000 K, held it at 3200 K for 4.5 ps, cooled it to 1400 K in 9 ps and then to 100 K, and relaxed it. r²SCAN at 500 eV (PAW, Γ point, dipole correction) then relaxed it for up to 12 steps, towards 0.12 eV/Å. Atoms tagged 0 stayed where the potentials put them, and those tagged 2 moved as one body. The undoped stacks' and crystalline oxides' values were calculated beforehand in the DFT code, with the same PAW files. A threshold shift is the vacuum step of a blank, which is the same stack with a layer of HfO₂, less this stack's.", "check_against_measurements": "This method missed its check: for six elements, differences between mean shifts were 0.32 V off, where 0.25 was allowed and predicting no change gives 0.44. That supports a large change's direction, and not its size. The other quantities are unchecked. Measured with Sr alone, in other stacks: the most negative of five caps of unknown dose (Kirsch et al., Applied Physics Letters, 2008), whose shifts were 0.25 to 0.6 V in size (Sivasubramani et al., VLSI Symposium 2007). No measured shift was compared for Te.", "limits": "There is no silicon channel, gate metal or fixed charge, and the layer was put at the interface by hand. The potentials have no explicit long-range electrostatics. PET-MAD's energies favour large dipoles more than r²SCAN's do, so it probably exaggerates differences between layers. The slab's free faces can set its gap. The melt's height is fixed by an assumed volume for each oxide, which the added thickness mostly repeats.", "note": "This is one small glass. Its step scatters from glass to glass by 0.6 to 1.2 V, depending on the layer, so only the mean of many is a prediction. A state's shares are as the DFT code divides it among the atoms, and another division would give other shares.", "zero_of_the_shifts": "The blank only adds HfO₂ to HfO₂, which should shift nothing, yet its vacuum step lies 0.26 ± 0.05 V from that of the stack with no layer, for an unknown cause. So the zero of these shifts is unsure by about that much, and those from the blank were mostly more negative than the measured ones.", "threshold_shift_of_all_cells_V": {"mean": -1.175, "standard_error": 0.09, "cells": 128, "mean_from_the_stack_with_no_layer": -0.911}, "r2SCAN": {"vacuum_step_hafnia_less_silica_eV": -0.639, "slab_gap_eV": 3.968, "highest_filled_state_shares": {"Si": 0.0, "O": 0.95, "Hf": 0.05, "Te": 0.0, "Sr": 0.0}, "lowest_empty_state_shares": {"Si": 0.01, "O": 0.49, "Hf": 0.02, "Te": 0.45, "Sr": 0.03}, "threshold_shift_V": -0.627, "largest_force_left_eV_per_angstrom": 0.118, "dopants": {"Sr": {"effective_coordination_number": 5.2, "oxygen_bond_angstrom": 2.541, "share_of_its_oxygens_on_Si": 0.5, "share_of_its_oxygens_on_Hf": 0.46}, "Te": {"effective_coordination_number": 3.15, "oxygen_bond_angstrom": 1.935, "share_of_its_oxygens_on_Si": 0.17, "share_of_its_oxygens_on_Hf": 0.67}}, "Si_O_Si_bridges": 44, "oxygens_on_one_Si": 8, "O_O_bonds": 0}, "structure_from_the_learned_potentials": {"cell_angstrom": [10.5, 10.5, 29.0], "elements": "Si O Si O O O O O O Si O O Si O O O Si O O O Si O O O Si O O O O O Si O Si Si Si Si Si Si O O O O O Si Si O O O Si O O Si O Si Si O O Si O Si O O O O Si O O O O O Si O O O O Hf O O O O Hf O O Hf O Hf Hf O O O O O Hf O Hf O Hf O Hf Hf Hf O Hf O Hf O Hf O Hf O O Hf O O Hf O Hf O O O O O O Hf Hf Hf Hf O O O O Hf O O O O O O O O O Hf O O Te Sr O O Sr O Sr Te O O O Sr Sr O O O Sr O", "tags": "110101100111101110000000111110101111000111001001001010011001101110010001122221121222121211112112111212122211222112112211121112211222222211112212111111111111111111", "positions_angstrom": [[7.948, 4.807, 13.601], [8.348, 3.8, 12.348], [9.562, 9.841, 6.331], [1.329, 8.649, 9.822], [8.583, 8.67, 5.723], [7.492, 6.252, 12.899], [0.584, 9.808, 14.661], [3.155, 3.699, 7.886], [9.185, 4.072, 5.626], [2.608, 2.738, 12.659], [2.534, 0.468, 9.782], [0.045, 8.897, 12.135], [7.626, 8.202, 9.548], [2.905, 9.26, 7.619], [3.935, 8.754, 9.994], [5.581, 3.351, 9.626], [2.657, 9.428, 9.225], [1.441, 1.63, 7.322], [7.373, 2.01, 5.806], [2.531, 6.176, 7.336], [7.741, 3.559, 6.257], [5.068, 5.57, 7.616], [2.299, 7.861, 5.395], [6.284, 1.317, 8.077], [1.076, 8.865, 13.445], [1.216, 2.766, 9.582], [9.144, 8.643, 9.882], [3.598, 3.411, 11.564], [8.268, 1.303, 12.932], [8.574, 0.166, 7.348], [5.202, 9.061, 10.965], [7.752, 3.458, 7.913], [3.762, 10.438, 13.157], [6.873, 2.571, 8.983], [5.158, 3.628, 11.166], [7.64, 2.343, 11.915], [7.122, 0.737, 6.821], [2.515, 6.272, 5.718], [0.587, 4.054, 7.342], [2.475, 9.525, 12.756], [6.02, 2.613, 12.09], [3.409, 5.596, 9.703], [2.121, 0.061, 5.418], [1.067, 1.28, 5.753], [6.473, 6.449, 11.665], [4.037, 5.784, 5.242], [10.129, 0.573, 5.418], [10.5, 0.37, 10.323], [3.575, 5.255, 8.17], [0.416, 9.106, 6.843], [5.486, 5.172, 11.582], [7.108, 8.424, 6.422], [5.378, 7.686, 11.88], [5.492, 5.781, 6.055], [1.964, 9.177, 6.293], [6.573, 9.302, 10.162], [4.849, 10.281, 11.954], [1.657, 3.068, 8.058], [7.347, 8.009, 7.981], [1.281, 1.358, 10.36], [7.284, 6.8, 10.314], [6.373, 9.893, 6.262], [4.332, 10.041, 14.59], [1.408, 1.874, 11.91], [10.471, 9.255, 10.562], [0.985, 2.749, 5.044], [1.237, 5.369, 5.17], [7.797, 2.154, 10.274], [6.233, 7.219, 5.789], [6.572, 4.59, 5.729], [0.334, 4.105, 5.741], [5.901, 9.131, 18.423], [9.428, 6.67, 18.242], [2.402, 8.123, 22.136], [0.639, 3.19, 23.951], [4.151, 7.009, 22.422], [5.897, 5.603, 21.937], [4.134, 4.204, 19.945], [5.906, 1.442, 18.463], [7.655, 0.383, 23.888], [5.877, 0.055, 19.87], [4.147, 3.194, 23.949], [0.646, 0.381, 23.894], [4.145, 1.758, 22.424], [9.292, 3.944, 18.093], [0.651, 7.006, 22.429], [9.402, 5.293, 19.776], [7.643, 3.192, 23.947], [9.305, 1.373, 18.301], [2.286, 6.711, 18.227], [6.582, 0.011, 15.908], [0.528, 2.146, 16.298], [9.393, 4.342, 23.524], [6.719, 4.31, 14.52], [5.896, 5.326, 19.799], [2.389, 0.346, 21.939], [9.431, 0.1, 19.851], [2.284, 9.233, 18.157], [7.624, 2.665, 18.631], [2.393, 4.341, 23.524], [2.375, 0.131, 19.818], [5.895, 2.874, 22.129], [0.648, 7.995, 18.732], [4.144, 5.633, 23.89], [0.641, 1.756, 22.422], [4.157, 8.442, 23.951], [7.639, 8.029, 18.606], [0.632, 4.213, 19.856], [5.896, 4.343, 23.518], [7.651, 8.442, 23.949], [5.902, 8.126, 22.127], [4.139, 8.017, 18.534], [2.4, 3.926, 18.059], [9.394, 5.602, 21.943], [2.377, 5.283, 19.703], [7.657, 4.2, 20.04], [9.404, 9.594, 23.52], [9.404, 8.124, 22.136], [4.1, 1.505, 20.264], [2.468, 1.428, 18.264], [7.713, 9.477, 20.055], [0.656, 8.439, 23.956], [7.547, 2.391, 16.412], [4.187, 2.728, 18.51], [0.62, 2.697, 18.26], [7.646, 1.758, 22.418], [5.904, 9.591, 23.519], [7.678, 6.746, 20.254], [3.371, 1.513, 13.432], [5.898, 0.349, 21.937], [7.642, 5.635, 23.896], [7.651, 7.009, 22.423], [4.148, 0.383, 23.892], [2.392, 2.87, 22.139], [9.4, 0.349, 21.932], [2.387, 5.598, 21.941], [0.647, 1.495, 20.156], [5.992, 6.631, 18.286], [4.14, 6.733, 20.19], [4.062, 9.46, 20.007], [0.645, 5.631, 23.901], [2.402, 9.592, 23.524], [7.686, 1.482, 20.316], [9.393, 2.876, 22.131], [6.066, 1.961, 15.317], [2.478, 0.416, 16.098], [9.494, 9.2, 18.188], [4.461, 8.204, 16.448], [9.144, 0.086, 16.203], [4.513, 2.244, 16.361], [10.184, 2.47, 13.914], [5.922, 8.734, 15.386], [0.657, 9.429, 20.146], [0.634, 6.724, 20.29], [1.436, 7.317, 13.753], [1.079, 5.456, 15.234], [2.9, 6.536, 11.635], [9.286, 4.944, 14.528], [5.968, 3.954, 18.177], [7.446, 8.034, 16.434], [7.577, 5.294, 16.572], [1.901, 3.813, 13.598]]}, "structure_after_r2SCAN": {"cell_angstrom": [10.5, 10.5, 29.0], "elements": "Si O Si O O O O O O Si O O Si O O O Si O O O Si O O O Si O O O O O Si O Si Si Si Si Si Si O O O O O Si Si O O O Si O O Si O Si Si O O Si O Si O O O O Si O O O O O Si O O O O Hf O O O O Hf O O Hf O Hf Hf O O O O O Hf O Hf O Hf O Hf Hf Hf O Hf O Hf O Hf O Hf O O Hf O O Hf O Hf O O O O O O Hf Hf Hf Hf O O O O Hf O O O O O O O O O Hf O O Te Sr O O Sr O Sr Te O O O Sr Sr O O O Sr O", "tags": "110101100111101110000000111110101111000111001001001010011001101110010001122221121222121211112112111212122211222112112211121112211222222211112212111111111111111111", "positions_angstrom": [[8.134, 4.785, 13.439], [8.491, 3.804, 12.155], [9.562, 9.841, 6.331], [1.466, 8.604, 9.803], [8.583, 8.67, 5.723], [7.636, 6.247, 12.805], [0.777, 9.669, 14.545], [3.155, 3.699, 7.886], [9.185, 4.072, 5.626], [2.72, 2.669, 12.637], [2.626, 0.458, 9.772], [0.16, 8.758, 12.071], [7.75, 8.164, 9.519], [2.905, 9.26, 7.619], [4.097, 8.754, 9.894], [5.635, 3.361, 9.609], [2.764, 9.418, 9.224], [1.441, 1.63, 7.322], [7.373, 2.01, 5.806], [2.531, 6.176, 7.336], [7.741, 3.559, 6.257], [5.068, 5.57, 7.616], [2.299, 7.861, 5.395], [6.284, 1.317, 8.077], [1.246, 8.739, 13.33], [1.219, 2.722, 9.571], [9.289, 8.553, 9.787], [3.704, 3.346, 11.54], [8.408, 1.302, 12.836], [8.574, 0.166, 7.348], [5.35, 9.055, 10.882], [7.752, 3.458, 7.913], [3.896, 10.355, 13.028], [6.899, 2.554, 8.971], [5.252, 3.615, 11.16], [7.764, 2.338, 11.829], [7.122, 0.737, 6.821], [2.515, 6.272, 5.718], [0.587, 4.054, 7.342], [2.622, 9.422, 12.601], [6.15, 2.605, 12.046], [3.428, 5.58, 9.699], [2.121, 0.061, 5.418], [1.067, 1.28, 5.753], [6.581, 6.428, 11.604], [4.037, 5.784, 5.242], [10.129, 0.573, 5.418], [10.594, 0.294, 10.31], [3.575, 5.255, 8.17], [0.416, 9.106, 6.843], [5.562, 5.171, 11.559], [7.108, 8.424, 6.422], [5.508, 7.686, 11.81], [5.492, 5.781, 6.055], [1.964, 9.177, 6.293], [6.76, 9.298, 10.158], [4.977, 10.302, 11.818], [1.657, 3.068, 8.058], [7.347, 8.009, 7.981], [1.35, 1.316, 10.348], [7.386, 6.754, 10.245], [6.373, 9.893, 6.262], [4.51, 9.886, 14.415], [1.498, 1.838, 11.888], [10.59, 9.174, 10.515], [0.985, 2.749, 5.044], [1.237, 5.369, 5.17], [7.865, 2.098, 10.198], [6.233, 7.219, 5.789], [6.572, 4.59, 5.729], [0.334, 4.105, 5.741], [6.128, 8.928, 18.108], [9.667, 6.453, 17.923], [2.638, 7.891, 21.834], [0.875, 2.958, 23.649], [4.387, 6.777, 22.121], [6.133, 5.371, 21.635], [4.362, 3.987, 19.667], [6.15, 1.226, 18.168], [7.892, 0.151, 23.586], [6.108, -0.16, 19.572], [4.383, 2.962, 23.648], [0.882, 0.149, 23.592], [4.381, 1.526, 22.123], [9.531, 3.734, 17.829], [0.887, 6.775, 22.128], [9.636, 5.085, 19.485], [7.879, 2.96, 23.645], [9.53, 1.159, 18.024], [2.482, 6.477, 17.865], [6.789, -0.17, 15.633], [0.746, 1.967, 16.08], [9.63, 4.11, 23.222], [6.926, 4.227, 14.336], [6.125, 5.104, 19.513], [2.626, 0.114, 21.638], [9.661, -0.127, 19.562], [2.535, 9.015, 17.861], [7.86, 2.449, 18.356], [2.629, 4.109, 23.223], [2.62, -0.105, 19.533], [6.131, 2.642, 21.828], [0.882, 7.792, 18.431], [4.38, 5.401, 23.589], [0.877, 1.524, 22.12], [4.394, 8.21, 23.649], [7.869, 7.824, 18.319], [0.868, 3.999, 19.585], [6.132, 4.111, 23.217], [7.887, 8.21, 23.647], [6.138, 7.894, 21.826], [4.376, 7.804, 18.224], [2.63, 3.725, 17.781], [9.63, 5.37, 21.642], [2.611, 5.079, 19.396], [7.893, 3.984, 19.757], [9.64, 9.362, 23.218], [9.641, 7.892, 21.834], [4.35, 1.271, 19.968], [2.699, 1.23, 18.015], [7.938, 9.254, 19.756], [0.892, 8.207, 23.655], [7.781, 2.196, 16.121], [4.421, 2.518, 18.241], [0.849, 2.488, 18.04], [7.883, 1.526, 22.116], [6.14, 9.359, 23.218], [7.927, 6.528, 19.95], [3.47, 1.405, 13.362], [6.135, 0.118, 21.635], [7.878, 5.403, 23.594], [7.887, 6.777, 22.122], [4.384, 0.151, 23.591], [2.628, 2.638, 21.837], [9.636, 0.117, 21.631], [2.624, 5.366, 21.639], [0.872, 1.265, 19.871], [6.242, 6.418, 18.002], [4.348, 6.51, 19.86], [4.303, 9.229, 19.709], [0.881, 5.399, 23.599], [2.639, 9.36, 23.223], [7.921, 1.253, 20.02], [9.629, 2.644, 21.829], [6.275, 1.745, 15.075], [2.646, 0.303, 15.859], [9.72, 8.984, 17.904], [4.728, 7.917, 16.14], [9.341, -0.118, 15.94], [4.739, 2.057, 16.116], [10.292, 2.506, 13.878], [6.159, 8.546, 15.111], [0.898, 9.206, 19.847], [0.879, 6.507, 19.974], [1.644, 7.212, 13.66], [1.329, 5.401, 15.261], [3.063, 6.536, 11.665], [9.482, 4.899, 14.353], [6.2, 3.742, 17.909], [7.682, 7.873, 16.128], [7.794, 5.108, 16.372], [2.054, 3.739, 13.6]]}, "run_times": ["melt and quench of 2 cells with the learned potential PET-MAD, 64 runs (162 atoms): 2,706 to 5,179 s each on 4 vCPUs (AMD EPYC, Intel Xeon).", "r²SCAN relaxation, 128 runs (162 atoms): 121 to 1,333 s each on 16 vCPUs (AMD EPYC, Intel Xeon).", "HSE06 single point, 4 runs (162 atoms): 609 to 1,243 s each on 16 vCPUs (AMD EPYC, Intel Xeon)."]}